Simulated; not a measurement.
{"formula": "BiOF", "space_group": "P2_1/c", "property": "orbital make-up of the electronic states", "method": {"name": "r²SCAN, with Löwdin's projections of the states", "program": "our DFT code", "known_error": "In our tests on 61 crystals, our DFT code and VASP agreed within 0.05 eV on a centre and 1 point on a share nine times in ten, but another choice of orbitals often changes a share by 10 to 60% of itself, and typically moves a centre by 0.1 eV, or by 0.3 for an early metal's d and 0.7 for a metal's p."}, "notes": ["Our DFT code projects the states on free atoms' orbitals, made orthogonal by Löwdin's method, and our own script averages over energy, so counts and shares are approximate.", "A shell's centre is the mean energy of the middle 80% of its filled states, over all its element's atoms, and its marks are the means around their 10% and 90% points. Its count includes its share of the bonds, so a formally empty shell has one too.", "What a shell has below the lowest energy that is counted, as in the 2s bands of N, O and F, is left out, so its count can be short.", "Energies are from the valence-band top, and states are counted down to −12 eV, or −17 for Bi 6s. A shell may have gaps between its marks, so its centre is a mean and needn't be a level. Weight in a distant band can pull a mark far out, and the centre too.", "The shares of the highest filled and the lowest empty state are means over any states that are degenerate with them. Those within 0.3 eV can differ, since a flatter band nearby can outweigh that state.", "The rest of the states lies in shells that aren't named, such as most elements' outer s, or in no orbital, as between the atoms.", "These states are calculated without spin–orbit coupling, which would split Bi 6p.", "The remaining notes are on the crystal's structure and ground state.", "With spin–orbit coupling a gap in r²SCAN is usually too narrow, so it needn't be nearer the real one than the gap without."], "caution": "The crystal's structure or ground state is in some doubt; see the notes after the results.", "structure": {"cell": {"a": 5.757, "b": 5.926, "c": 5.933, "beta": 95.8}, "sites": [["Bi", "4e", 0.2403, 0.0436, 0.1965], ["O", "4e", 0.0744, 0.1712, 0.8751], ["F", "4e", 0.4415, 0.7332, 0.4759]], "relaxed_in": "r²SCAN", "starting_structure": "a calculated one from the Alexandria database"}, "values": {"filled_shells": {"Bi 6s": {"electrons_per_atom": 1.8, "centre_eV": -7.76, "lower_mark_eV": -9.8, "upper_mark_eV": -0.6}, "Bi 6p": {"electrons_per_atom": 1.2, "centre_eV": -3.54, "lower_mark_eV": -4.8, "upper_mark_eV": -0.8}, "O 2p": {"electrons_per_atom": 5.0, "centre_eV": -2.2, "lower_mark_eV": -5.7, "upper_mark_eV": -0.6}, "F 2p": {"electrons_per_atom": 5.7, "centre_eV": -3.45, "lower_mark_eV": -4.8, "upper_mark_eV": -1.8}}, "shares_within_0.3_eV_of_the_valence_band_top_percent": {"O 2p": 48, "Bi 6s": 20, "F 2p": 19, "Bi 6p": 11, "the rest": 2}, "shares_within_0.3_eV_of_the_conduction_band_bottom_percent": {"Bi 6p": 79, "O 2p": 4, "F 2p": 3, "Bi 6s": 1, "the rest": 14}, "shares_of_the_highest_filled_state_percent": {"O 2p": 49, "Bi 6s": 22, "F 2p": 18, "Bi 6p": 10, "the rest": 1}, "shares_of_the_lowest_empty_state_percent": {"Bi 6p": 81, "O 2p": 2, "F 2p": 1, "the rest": 16}}, "ground_state": {"method": "r²SCAN", "program": "our DFT code", "energy_above_hull_meV_per_atom": 30, "magnetic_order": "none"}, "notes_on_the_results": {"notes": ["The remaining notes are on the crystal's structure and ground state.", "The crystal lies 30 meV per atom above another structure of this formula, one built by analogy with a form of ScOF, in space group Pbcm.", "Another structure of this formula, a measured one (COD 1008842) in space group P4/nmm, lies 28 meV per atom below the crystal.", "Without spin–orbit coupling, a wide gap in r²SCAN of an oxide of Bi is typically within about 10% of the measured edge of absorption."]}, "run_times": {"this_property": ["Our DFT code, r²SCAN single point with density of states (12 atoms, 5×5×5 k-mesh, 10×10×10 k-mesh for the density of states): 16 s on 16 vCPUs (AMD EPYC)."]}}